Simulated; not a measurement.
{"formula": "TiVIr2", "space_group": "Amm2", "property": "altermagnetism and spin splitting", "method": {"name": "r²SCAN", "program": "dft", "known_error": "Its classing of a given order agreed with a second analysis for all 137 antiferromagnets in our tests, so it is as sure as the calculated order and structure."}, "notes": ["The values leave out spin–orbit coupling.", "The remaining notes are on the crystal's structure and ground state.", "r²SCAN can give a metal moments that are too large, or that the real one lacks, and can choose the wrong order."], "structure": {"cell": {"a": 2.87, "b": 6.809, "c": 5.842}, "sites": [["Ti", "2a", 0, 0, 0], ["V", "2a", 0, 0, 0.4344], ["Ir", "4e", 0.5, 0.2196, 0.7185]], "relaxed_in": "r²SCAN", "starting_structure": "a calculated one from the Open Quantum Materials Database"}, "values": {"is_altermagnet": false, "largest_spin_moment_within_a_sphere_μB": 1.07}, "ground_state": {"method": "r²SCAN", "program": "dft", "energy_above_hull_meV_per_atom": 10, "magnetic_order": "antiferromagnetic"}, "notes_on_the_results": {"notes": ["In the calculated order, spins are parallel out to 2.87 Å, and opposed in all of the V–V pairs at 4.49 Å and in all at 5.33 Å. The real crystal's pattern can be another.", "It isn't an altermagnet, since a translation takes one spin's atoms to the other's, which makes the two spins' bands the same at every k-point. None of the orders that were searched is one."]}}